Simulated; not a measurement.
{"subject": "Diffusion of one Cu adatom on one layer of pseudomorphic Nb on Ta(110)", "series": ["Adatoms on one layer of pseudomorphic Nb on Ta(110), in which the adatom changes", "Cu adatoms on Ta(110), with a pseudomorphic cap beneath them, in which the cap changes"], "substrate": "The cell has Nb₁₆Ta₄₈ and one adatom, in 11.41 × 11.41 Å at 109°, and is 22.5 Å high. It was cut from the bcc crystal (a = 3.294 Å in r²SCAN+rVV10), with close-packed rows along x, and its lowest 32 atoms are held. The added element's arrangement is a chosen model, begun on the sites that continue the metal's own stacking, and wasn't compared with others, such as mixed, clustered or misfitted ones. The clean slab was relaxed in each semilocal method, also from one random shake, which found nothing lower by over 0.02 eV. No other reconstruction was tried, whatever the real face does.", "method": {"r²SCAN+rVV10": "Plane-wave PAW in the DFT code, with a cutoff of 450 eV (the middle of a smooth one), 3 × 3 k-points centred on Γ, Gaussian smearing of 0.15 eV extrapolated to zero, and a dipole correction. Sites and saddles were run without spin, unless a test of each found a lower magnetic state. Each site and saddle is converged to 0.03 eV/Å on DFT's own forces, and each saddle's DFT curvature along its path is negative or nearly zero, unless a doubt says otherwise. Forces had an SCF tolerance of 1e-6 eV an atom, which is looser than the default. Each energy had the default, and the program's search for lower electronic states.", "PBEsol": "Converged in the same way at its own lattice constant (-0.4%), with a cutoff of 420 eV. Its points began at r²SCAN+rVV10's, and it had no search of its own for other sites or paths.", "RPBE": "Converged in the same way at its own lattice constant (+1.4%), with a cutoff of 420 eV. Its points began at r²SCAN+rVV10's, and it had no search of its own for other sites or paths.", "search": "The learned potential PET-MAD-S v1.6.0 and then PET-OMat-S v1.0.0, corrected to this case's 10 r²SCAN+rVV10 points, proposed the structures. From 6 unlike places it found 1 site and traced 2 paths between sites, and 2 exchanges with one surface atom, of which DFT followed the lowest if it came within about 0.6 eV of the hops. Every energy here is DFT's, but which sites a saddle joins, and the stability of each point in other directions, rest on that corrected potential. An exchange that DFT didn't follow can still end far below the adatom's lowest site.", "left_out": "The energies have no zero-point or thermal part, and no spin–orbit coupling. The cell is neutral, and the surface has no defects but those named."}, "known_errors": ["No measurement on a strained, capped, alloyed or partly covered metal was compared. Against 87 measured barriers on flat faces, mostly of metals, r²SCAN+rVV10's median error is 26% (0.08 eV), more often too high than too low, which misses our mark of 20%. Between cases that share an adatom or a substrate and differ by over 0.1 eV, it has the right order in 169 of 186 pairs, with a mean error of 47% of the mean difference. The measurements have errors too, and those of different laboratories sometimes differ severalfold. On the 67 that all three have, the median errors are 25% in r²SCAN+rVV10, 26% in PBEsol and 19% in RPBE.", "Against 26 measured adsorption energies of metal atoms, nearly all on metals, r²SCAN+rVV10's median error is 26% (0.53 eV; always guessing the measured median gives 15%), and it binds too strongly in 21. That misses our mark of 10%.", "A harder search from other starts, begun on another potential, was made for 24 random cases of this sort. It changed none of 31 barriers by over 0.03 eV, and 2 more had a value in only one of the searches. Rearranged structures are only met by chance, and it met one over 0.1 eV below the usual search's lowest in 1 of those cases. In one its lowest site was 1.6 eV (20%) higher.", "In 15 random cases on flat metals, two more layers with a finer k-mesh and more vacuum changed barriers by a mean of 0.01 eV (2% of their mean size) and at most 0.03 eV, and adsorption energies by a mean of 0.04 eV (1% or less of their mean size) and at most 0.14 eV. In 1 case the larger cell gave no barrier. In one more the two cells' lowest sites were unlike structures, 2.8 eV apart.", "In 11 random cases on flat metals, a wider cell changed barriers by a mean of 0.01 eV (3% of their mean size) and at most 0.07 eV, and adsorption energies by a mean of 0.04 eV (1% of their mean size) and at most 0.11 eV. In one more the two cells' lowest sites were unlike structures, 1.1 eV apart."], "meanings": "An adsorption energy is from the clean slab and the free atom, and is negative where the atom binds. A barrier for hopping is the highest saddle on the lowest route that was found from the adatom's lowest site to a copy of it, less that site's energy. A structure counts as rearranged, and not as a site, if an atom of the slab has left its place, or if the adatom lies over 2 Å below where it would touch the slab from above (by covalent radii).", "energies_eV": {"barrier for hopping, in the easiest direction": {"r²SCAN+rVV10": 0.269, "PBEsol": 0.288, "RPBE": 0.243}, "adsorption energy": {"r²SCAN+rVV10": -3.734, "PBEsol": -3.69, "RPBE": -2.976}}, "agreement_between_methods": ["The barrier for hopping spans 0.045 eV among these 3 methods, or 17% of their mean size.", "The adsorption energy spans 0.758 eV among these 3 methods, or 22% of their mean size.", "They agree on the sign of each energy that more than one of them gives."], "rates_per_second": {"about": "At 25, 100, 250 and 400 °C, for crossing one copy of that saddle from the site that its barrier counts from, by transition-state theory with no tunnelling or recrossing. Every method takes r²SCAN+rVV10's prefactors, which treat the adatom alone, on a held slab, as a quantum harmonic oscillator. The prefactors haven't been checked against measurements, and an error of 0.1 eV in a barrier changes a rate 49-fold at 25 °C and 5.6-fold at 400 °C.", "hopping, in the easiest direction": {"prefactor": "1.1e12, 1.1e12, 1.1e12, 1.1e12 (from vibrations of 1.1, 3.4 and 5.0 THz at the site, and 3.2 and 5.2 THz across the saddle)", "r²SCAN+rVV10": "3.2e7, 2.6e8, 2.9e9, 1.1e10", "PBEsol": "1.5e7, 1.4e8, 1.9e9, 7.8e9", "RPBE": "8.7e7, 5.8e8, 5.1e9, 1.7e10", "fastest_over_slowest": "5.8, 4.1, 2.7, 2.2"}}, "routes_in_r²SCAN+rVV10": {"barrier for hopping, in the easiest direction": "Routes of this height span the whole plane. On the corrected potential one of them has 1 move, of 2.9 Å, and advances by (-2.9, 0.0) Å."}, "sites_and_saddles_in_r²SCAN+rVV10": {"lowest site": {"place": "a long bridge (the lattice's own site)", "nearest_neighbours_A": "2 Nb at 2.57, 2 Nb at 2.96", "height_over_the_clean_slab's_outermost_atom_A": 1.93, "most_displaced_atom_of_the_slab": "Nb, by 0.07 Å", "adatom's_Bader_charge_e": -0.46, "adatom's_Hirshfeld_moment_muB": 0.0, "change_in_the_work_function_eV": -0.19, "atoms_around_the_adatom_A": "Cu 0.00 0.00 0.00; Nb -0.98 -1.39 -1.92; Nb 0.99 1.39 -1.92; Nb 1.86 -1.32 -1.88; Nb -1.87 1.32 -1.88; Ta 0.00 0.00 -4.16"}, "saddle of the hop": {"energy_over_the_lowest_site_eV": 0.269, "place": "a short bridge", "nearest_neighbours_A": "2 Nb at 2.53", "height_over_the_clean_slab's_outermost_atom_A": 1.99, "most_displaced_atom_of_the_slab": "Nb, by 0.10 Å", "adatom's_Bader_charge_e": -0.45, "adatom's_Hirshfeld_moment_muB": 0.0, "change_in_the_work_function_eV": -0.2, "adatom's_rough_share_of_the_motion_along_the_path": 0.98, "atoms_around_the_adatom_A": "Cu 0.00 0.00 0.00; Nb 0.53 -1.42 -2.03; Nb -0.53 1.42 -2.03; Nb -2.32 -1.32 -1.91; Nb 2.32 1.32 -1.91; Nb 3.35 -1.36 -1.97; Nb -3.35 1.36 -1.97"}}, "clean_surface": {"work_function_eV": {"r²SCAN+rVV10": 4.71, "PBEsol": 4.63, "RPBE": 4.38}, "top_layer's_d_band_centre_from_the_Fermi_level_eV": {"r²SCAN+rVV10": {"Nb": 0.98}}}, "free_atom": {"moment_muB": {"r²SCAN+rVV10": 1.0, "PBEsol": 1.0, "RPBE": 1.0}}, "run_times": ["r²SCAN+rVV10 relaxation of a bulk metal in the DFT code (1 atoms): 12 s on 8 vCPUs (AMD EPYC).", "r²SCAN+rVV10 relaxation of a clean slab (64 atoms): 770 s on 16 vCPUs (AMD EPYC).", "search for sites and paths on the learned potential PET-MAD-S v1.6.0 (65 atoms): 144 s on 8 vCPUs (AMD EPYC).", "r²SCAN+rVV10 single points that steer the search in the DFT code, 2 runs (65 atoms): 79 to 271 s each on 16 vCPUs (AMD EPYC).", "search for sites and paths on the learned potential PET-OMat-S v1.0.0, corrected to the DFT points so far, 2 runs (65 atoms): 125 to 243 s each on 8 vCPUs (AMD EPYC).", "r²SCAN+rVV10 points that settle a minimum, and its search for lower states, in the DFT code (65 atoms): 2,609 s on 16 vCPUs (Intel Xeon).", "r²SCAN+rVV10 points that settle a saddle, and its search for lower states, in the DFT code (65 atoms): 1,864 s on 16 vCPUs (Intel Xeon).", "r²SCAN+rVV10 single point of a clean slab, with the search for lower states, in the DFT code (64 atoms): 1,047 s on 16 vCPUs (AMD EPYC).", "r²SCAN+rVV10 states of a free atom in the DFT code (1 atoms): 31 s on 8 vCPUs (AMD EPYC).", "r²SCAN+rVV10 single points for the adatom's vibrations in the DFT code, 2 runs (65 atoms): 608 to 875 s each on 16 vCPUs (Intel Xeon 6975P-C, Intel Xeon Platinum 8488C).", "PBEsol relaxation of a bulk metal in the DFT code (1 atoms): 8 s on 8 vCPUs (AMD EPYC).", "PBEsol relaxation of a clean slab, 2 runs (64 atoms): 32 to 356 s each on 16 vCPUs (AMD EPYC).", "PBEsol single point of a clean slab, with the search for lower states, in the DFT code (64 atoms): 649 s on 16 vCPUs (Intel Xeon 6975P-C).", "PBEsol states of a free atom in the DFT code (1 atoms): 11 s on 8 vCPUs (AMD EPYC).", "PBEsol points that settle a minimum, and its search for lower states, in the DFT code (65 atoms): 3,131 s on 16 vCPUs (Intel Xeon).", "PBEsol points that settle a saddle, and its search for lower states, in the DFT code (65 atoms): 1,905 s on 16 vCPUs (Intel Xeon).", "RPBE relaxation of a bulk metal in the DFT code (1 atoms): 9 s on 8 vCPUs (AMD EPYC).", "RPBE relaxation of a clean slab, 2 runs (64 atoms): 41 to 382 s each on 16 vCPUs (AMD EPYC).", "RPBE single point of a clean slab, with the search for lower states, in the DFT code (64 atoms): 707 s on 16 vCPUs (Intel Xeon 6975P-C).", "RPBE states of a free atom in the DFT code (1 atoms): 11 s on 8 vCPUs (AMD EPYC).", "RPBE points that settle a minimum, and its search for lower states, in the DFT code (65 atoms): 1,965 s on 16 vCPUs (Intel Xeon).", "RPBE points that settle a saddle, and its search for lower states, in the DFT code (65 atoms): 2,286 s on 16 vCPUs (Intel Xeon)."]}